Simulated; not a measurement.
{"formula": "ZnSnP2", "space_group": "I-42d", "property": "elastic stiffness", "method": {"name": "r²SCAN, from the stresses under strains of about 1% with the atoms relaxed, at 0 K", "program": "dft", "known_error": "In our tests of r²SCAN on semiconductors and insulators without moments, the bulk modulus was typically 6% from the measured one (167 crystals), and the shear modulus 4%, mostly too high (57)."}, "notes": ["The constants are the independent ones, in Voigt's notation, with x along a and y in the plane of a and b.", "The first three moduli are a polycrystal's, as Hill's means of Reuss's and Voigt's bounds, and they give the sound speeds and the Debye temperature. The hydrostatic bulk modulus is a single crystal's, in the limit of zero pressure. The minimum conductivity is Cahill's estimate of what vibrations alone would carry in the same solid fully disordered, at high temperature, and isn't the crystal's.", "An elastically stable crystal can still have unstable vibrations.", "The values leave out spin–orbit coupling.", "The remaining notes are on the crystal's structure and ground state.", "The gap in r²SCAN is typically 20 to 30% too narrow, by our tests."], "structure": {"cell": {"a": 5.651, "c": 11.324}, "sites": [["Zn", "4a", 0, 0, 0], ["Sn", "4b", 0, 0, 0.5], ["P", "8d", 0.2283, 0.25, 0.125]], "relaxed_in": "r²SCAN", "starting_structure": "a calculated one from the Materials Project"}, "values": {"bulk_modulus_GPa": 73.6, "shear_modulus_GPa": 43.7, "young_modulus_GPa": 109, "poisson_ratio": 0.25, "elastically_stable": true, "elastic_constants_GPa": {"C11": 112, "C12": 54.0, "C13": 54.1, "C33": 114, "C44": 57.1, "C66": 56.8}, "density_g_per_cm3": 4.52, "hydrostatic_bulk_modulus_GPa": 73.6, "bulk_modulus_bounds_GPa": [73.6, 73.6], "shear_modulus_bounds_GPa": [41.4, 45.9], "universal_anisotropy_index": 0.55, "bulk_over_shear_modulus": 1.69, "young_moduli_along_x_y_z_GPa": [76.9, 76.9, 79.1], "linear_compressibilities_along_x_y_z_per_TPa": [4.6, 4.6, 4.39], "longitudinal_sound_speed_km_per_s": 5.4, "transverse_sound_speed_km_per_s": 3.11, "mean_sound_speed_km_per_s": 3.45, "debye_temperature_K": 363, "minimum_lattice_thermal_conductivity_W_per_m_K": 0.81}, "measured": ["Measured: Debye temperature 352 K (chalcopyrite).", "Measured: bulk modulus 69.4 GPa (chalcopyrite, 298 K).", "Measured: density 4.52 g/cm³ (chalcopyrite, 298 K, X-ray).", "Measured: density 4.53 g/cm³ (chalcopyrite, from lattice constants)."], "ground_state": {"method": "r²SCAN", "program": "dft", "energy_above_hull_meV_per_atom": 0, "magnetic_order": "none"}, "run_times": {"this_property": ["r²SCAN relaxation in a fixed cell for the elastic constants, 2 runs (8 atoms, 5×5×5 k-mesh, 5 steps): 16 to 18 s each on 16 vCPUs (AMD EPYC).", "r²SCAN relaxation in a fixed cell for the elastic constants, 2 runs (8 atoms, 5×5×5 k-mesh, 6 steps): 99 s to 1.7 min each on 4 vCPUs (AMD EPYC).", "Together these used 23 vCPU-minutes."]}}